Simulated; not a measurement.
{"formula": "Cs2DyCl5", "space_group": "Pnma", "property": "phonon spectrum", "method": {"name": "harmonic phonons by finite displacements in r²SCAN+rVV10", "program": "Our DFT code for the forces and phonopy 4.13 for the interpolation, with our own scripts for the force constants and sums", "known_error": "In our tests of r²SCAN, 11 of 136 crystals with a measured structure had an imaginary mode, and in 7 crystals whose lowest mode was at 20i to 73i cm⁻¹, VASP's lay within 9 cm⁻¹ of it."}, "notes": ["The force constants are from frozen waves at 8 distinct wavevectors, on a superlattice that is at least 14 Å across.", "The LO–TO splitting is from Born charges and ε∞ found by perturbation theory in our DFT code with r²SCAN.", "The zone's boundary is listed only where a wave doubles the cell.", "The dispersion's lines are in the reciprocal axes of the conventional cell, and run from Γ up to the wave that doubles the primitive cell. A point with * is interpolated, which is least sure for the lowest branches, and can make a real mode imaginary. At ζ = 0 the longitudinal modes have their shift for that direction. Only the lowest and the highest modes are listed, and … stands for the rest.", "A negative frequency is an imaginary one.", "Wavevectors q are in the reciprocal axes of the conventional cell.", "Our tests of these vibrations against measurement had no crystal with a partly filled 4f shell in the core.", "The remaining notes are on the crystal's structure and ground state.", "Dy is calculated as trivalent, with its 4f electrons held in the core, so their moment and levels are left out. Its PAW file is pslibrary's, regenerated with an added f projector that was set by agreement with VASP.", "The gap in r²SCAN+rVV10 is usually too narrow, but the 4f levels that are left out, above all Pr's and Tb's, can really lie inside a wide gap, and make the real one narrower still."], "caution": "Some of these results are doubtful; see the notes after them.", "structure": {"cell": {"a": 9.359, "b": 7.399, "c": 15.139}, "sites": [["Cs", "4c", 0.029, 0.25, 0.2087], ["Cs", "4c", 0.3299, 0.25, 0.9157], ["Dy", "4c", 0.3162, 0.25, 0.5668], ["Cl", "4a", 0, 0, 0], ["Cl", "4c", 0.205, 0.25, 0.4075], ["Cl", "4c", 0.4837, 0.25, 0.7029], ["Cl", "8d", 0.1577, 0.5093, 0.6204]], "relaxed_in": "r²SCAN+rVV10", "starting_structure": "a measured one from the Crystallography Open Database"}, "values": {"has_imaginary_modes": true, "most_imaginary_frequency_cm-1": -13, "most_imaginary_at": "Γ", "highest_frequency_cm-1": 300, "optical_frequencies_at_gamma_cm-1": [-13, 26, 26, 28, 38, 40, 43, 43, 43, 45, 46, 47, 49, 49, 50, 50, 51, 52, 54, 54, 56, 57, 58, 58, 58, 59, 62, 63, 63, 63, 64, 65, 68, 70, 70, 75, 75, 76, 80, 82, 82, 85, 88, 89, 91, 94, 95, 96, 96, 96, 97, 104, 108, 110, 110, 111, 112, 115, 115, 116, 117, 119, 121, 123, 131, 132, 134, 134, 136, 138, 139, 141, 144, 229, 230, 237, 238, 239, 239, 250, 255, 257, 257, 258, 260, 260, 266, 269, 280, 289, 292, 299, 300], "frequencies_at_zone_boundary_cm-1": {"q = (0, 0, 1/2)": [15, 15, 17, 17, 18, 18, 32, 32, 40, 40, 43, 43, 45, 45, 46, 46, 47, 47, 51, 51, 53, 53, 55, 55, 58, 58, 58, 58, 61, 61, 62, 62, 65, 65, 67, 67, 70, 70, 78, 78, 80, 80, 82, 82, 85, 85, 90, 90, 96, 96, 96, 96, 97, 97, 105, 105, 110, 110, 113, 113, 113, 113, 118, 118, 123, 123, 132, 132, 133, 133, 135, 135, 138, 138, 144, 144, 230, 230, 238, 238, 239, 239, 257, 257, 257, 257, 260, 260, 267, 267, 281, 281, 290, 290, 300, 300], "q = (0, 1/2, 1/2)": [23, 23, 30, 30, 36, 36, 37, 37, 39, 39, 41, 41, 46, 46, 47, 47, 49, 49, 50, 50, 56, 56, 56, 56, 59, 59, 60, 60, 63, 63, 64, 64, 65, 65, 71, 71, 78, 78, 80, 80, 81, 81, 86, 86, 88, 88, 89, 89, 98, 98, 101, 101, 103, 103, 106, 106, 108, 108, 113, 113, 115, 115, 116, 116, 119, 119, 123, 123, 134, 134, 135, 135, 139, 139, 142, 142, 231, 231, 233, 233, 244, 244, 249, 249, 255, 255, 261, 261, 274, 274, 281, 281, 292, 292, 293, 293], "q = (0, 1/2, 0)": [24, 24, 31, 31, 34, 34, 37, 37, 39, 39, 42, 42, 46, 46, 47, 47, 48, 48, 53, 53, 53, 53, 55, 55, 58, 58, 63, 63, 63, 63, 65, 65, 65, 65, 69, 69, 78, 78, 80, 80, 84, 84, 84, 84, 89, 89, 89, 89, 97, 97, 102, 102, 105, 105, 105, 105, 110, 110, 111, 111, 116, 116, 117, 117, 118, 118, 122, 122, 133, 133, 137, 137, 139, 139, 142, 142, 231, 231, 233, 233, 244, 244, 249, 249, 256, 256, 261, 261, 274, 274, 281, 281, 292, 292, 294, 294], "q = (1/2, 0, 0)": [24, 24, 25, 25, 31, 31, 39, 39, 39, 39, 41, 41, 43, 43, 44, 44, 45, 45, 50, 50, 51, 51, 55, 55, 55, 55, 59, 59, 61, 61, 61, 61, 68, 68, 69, 69, 71, 71, 72, 72, 78, 78, 85, 85, 88, 88, 90, 90, 93, 93, 94, 94, 100, 100, 103, 103, 112, 112, 113, 113, 117, 117, 118, 118, 118, 118, 130, 130, 134, 134, 135, 135, 142, 142, 143, 143, 231, 231, 239, 239, 243, 243, 251, 251, 257, 257, 259, 259, 261, 261, 280, 280, 293, 293, 300, 300], "q = (1/2, 0, 1/2)": [25, 25, 26, 26, 28, 28, 38, 38, 39, 39, 43, 43, 43, 43, 46, 46, 47, 47, 48, 48, 52, 52, 53, 53, 55, 55, 59, 59, 61, 61, 62, 62, 68, 68, 69, 69, 70, 70, 70, 70, 77, 77, 89, 89, 89, 89, 89, 89, 91, 91, 94, 94, 100, 100, 106, 106, 109, 109, 114, 114, 117, 117, 119, 119, 119, 119, 129, 129, 134, 134, 136, 136, 141, 141, 144, 144, 231, 231, 239, 239, 245, 245, 250, 250, 257, 257, 259, 259, 260, 260, 280, 280, 293, 293, 300, 300], "q = (1/2, 1/2, 1/2)": [34, 34, 34, 34, 37, 37, 37, 37, 41, 41, 41, 41, 45, 45, 45, 45, 51, 51, 51, 51, 54, 54, 54, 54, 59, 59, 59, 59, 64, 64, 64, 64, 70, 70, 70, 70, 78, 78, 78, 78, 81, 81, 81, 81, 87, 87, 87, 87, 99, 99, 99, 99, 105, 105, 105, 105, 110, 110, 110, 110, 119, 119, 119, 119, 120, 120, 120, 120, 134, 134, 134, 134, 140, 140, 140, 140, 232, 232, 232, 232, 246, 246, 246, 246, 259, 259, 259, 259, 277, 277, 277, 277, 292, 292, 292, 292], "q = (1/2, 1/2, 0)": [34, 34, 34, 34, 37, 37, 37, 37, 42, 42, 42, 42, 45, 45, 45, 45, 51, 51, 51, 51, 53, 53, 53, 53, 60, 60, 60, 60, 62, 62, 62, 62, 70, 70, 70, 70, 78, 78, 78, 78, 82, 82, 82, 82, 88, 88, 88, 88, 100, 100, 100, 100, 104, 104, 104, 104, 110, 110, 110, 110, 118, 118, 118, 118, 120, 120, 120, 120, 135, 135, 135, 135, 139, 139, 139, 139, 232, 232, 232, 232, 246, 246, 246, 246, 259, 259, 259, 259, 277, 277, 277, 277, 292, 292, 292, 292]}, "dispersion_cm-1": {"(ζ, 0, 0)": {"ζ = 0": [-13, 0, 0, 0, 26, 26, 28, 38, 40, 43, 43, 43, 45, 46, 47, 49, 49, "…", 289, 290, 292, 299, 300], "ζ = 1/4*": [10, 14, 15, 23, 27, 29, 32, 36, 39, 42, 43, 43, 43, 44, 46, "…", 284, 292, 293, 300, 300], "ζ = 1/2": [25, 25, 25, 25, 31, 31, 39, 39, 39, 39, 41, 41, 43, 43, 44, 44, 45, 45, 50, 50, 51, 51, 55, 55, 55, 55, 59, 59, 61, 61, "…", 259, 259, 261, 261, 280, 280, 293, 293, 300, 300]}, "(0, ζ, 0)": {"ζ = 0": [-13, 0, 0, 0, 26, 26, 28, 38, 39, 43, 43, 43, 45, 46, 47, 49, 49, 50, "…", 285, 289, 292, 299, 300], "ζ = 1/4*": [3, 18, 19, 28, 28, 34, 36, 37, 40, 42, 44, 45, 45, 46, 46, 48, 48, "…", 285, 288, 289, 298, 298], "ζ = 1/2": [24, 24, 31, 31, 34, 34, 37, 37, 39, 39, 42, 42, 46, 46, 47, 47, 49, 49, 53, 53, 53, 53, 55, 55, 58, 58, 63, 63, 63, 63, 65, 65, "…", 261, 261, 274, 274, 281, 281, 292, 292, 294, 294]}, "(0, 0, ζ)": {"ζ = 0": [-13, 0, 0, 0, 26, 26, 28, 38, 39, 43, 43, 43, 45, 46, 47, 49, 49, 50, 50, "…", 283, 289, 292, 299, 300], "ζ = 1/4*": [-8, 9, 9, 17, 23, 23, 25, 38, 39, 42, 44, 44, 44, 45, 46, "…", 283, 290, 291, 299, 300], "ζ = 1/2": [15, 15, 17, 17, 18, 18, 32, 32, 40, 40, 43, 43, 45, 45, 46, 46, 47, 47, 51, 51, 53, 53, 55, 55, 58, 58, 58, 58, 61, 61, "…", 260, 260, 267, 267, 281, 281, 290, 290, 300, 300]}}, "density_of_states": {"bin_width_cm-1": 20, "percent_of_modes": [1, 8, 20, 14, 12, 13, 9, 2, 0, 0, 0, 4, 8, 3, 5, 0], "percent_imaginary": 0.1}, "mean_frequency_cm-1": null, "zero_point_energy_meV_per_atom": null, "vibrational_entropy_J_per_K_mol_atoms": null, "isochoric_heat_capacity_J_per_K_mol_atoms": null}, "ground_state": {"method": "r²SCAN+rVV10", "program": "our DFT code", "energy_above_hull_meV_per_atom": 0, "magnetic_order_without_4f_moments": "none"}, "notes_on_the_results": {"notes": ["There are imaginary modes at 1 of the 8 wavevectors that were calculated. The lowest calculated mode is 13i cm⁻¹ at Γ. It has 48% of its kinetic energy on Cs, 39% on Cl and 13% on Dy. So the crystal would probably distort at 0 K, unless zero-point motion prevents it. Heat can make such a structure stable, which harmonic phonons can't show.", "The optical frequencies at Γ are without the shift of the longitudinal modes, which takes none above the highest.", "The sums over the modes don't count as values, since they need every mode to be real. With every imaginary mode taken as a real one of the same size, the sums over the zone give a mean frequency of 117 cm⁻¹, a zero-point energy of 21.8 meV per atom, and at 298 K an entropy of 45.3 and a heat capacity of 24.0 J/(K·mol of atoms). The lowest gap in the spectrum runs from 145 to 229 cm⁻¹."]}, "run_times": {"this_property": ["Our DFT code, r²SCAN+rVV10 single point, 130 runs: from 16 s (32 atoms, 16 k-points) to 51 s (64 atoms, 8 k-points) on 16 vCPUs (AMD EPYC), summing to 70 min.", "Our DFT code, r²SCAN DFPT permittivity and Born charges with their ground state (32 atoms, 12 k-points, 16-point k-mesh for the field's response in a reduced basis): 6.8 min on 16 vCPUs (AMD EPYC).", "phonopy, phonon spectrum and thermal properties from given force constants (32 atoms): 15 s on 4 vCPUs (Intel Xeon).", "phonopy, phonon density of states from given force constants (32 atoms): 2 s on 4 vCPUs (Intel Xeon).", "phonopy, phonon dispersion from given force constants (32 atoms): 2 s on 4 vCPUs (Intel Xeon).", "Together these used 20 vCPU-hours."]}}